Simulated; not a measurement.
{"formula": "LaAl2Si2", "space_group": "P-3m1", "property": "relaxed structure and formation energy", "method": {"name": "r²SCAN", "program": "dft", "known_error": "On alloys and other crystals with few anions or none in our tests, it missed measured formation enthalpies by 0.05 eV per atom and volumes by 1.5% on average. Its competing phases and elements may have used any of our builds. Put on one zero, their energies agreed within 0.13 meV per atom in nine of ten, but about one magnetic run in fifty ended in another state."}, "notes": ["A learned potential took the relaxation's first steps, and DFT finished it. No distortion of lower symmetry was looked for, except any that an order of spins or orbitals brings, so the crystal may be unstable against one.", "The hull is built from a list of measured and predicted phases of these elements, in the same method. Most of those were relaxed by a learned potential and then loosely by DFT, which in a few left the potential's cell as it was.", "The states at the Fermi level are averaged over about 0.1 eV.", "The formation energy is relative to double hcp La, fcc Al and diamond Si.", "Our list of phases has no other structure of this formula, so none was compared.", "The relaxed crystal is itself among the listed phases, one from the Materials Project."], "values": {"formation_energy_eV_per_atom": -0.459, "energy_above_hull_meV_per_atom": 0, "cohesive_energy_eV_per_atom": 4.55, "band_gap_eV": 0.0, "states_at_fermi_level_per_eV_per_atom": 0.36, "unenhanced_sommerfeld_coefficient_mJ_per_K2_per_mol_of_atoms": 0.86, "density_g_per_cm3": 3.8, "volume_Å3_per_atom": 21.78, "magnetic_order": "none", "dimensions_of_bonding": 3, "is_polar": false, "nearest_neighbours_Å": {"Al–Si": 2.52, "La–Si": 3.11}, "neighbours": {"La": "6 Si at 3.11 Å and 6 Al at 3.55 Å", "Al": "4 Si (3 at 2.52 and 1 at 2.53 Å), 3 Al at 3.09 Å and 3 La at 3.55 Å", "Si": "4 Al (3 at 2.52 and 1 at 2.53 Å) and 3 La at 3.11 Å"}, "lowest_mixture_of_other_formulas": [{"formula": "La3Al4Si6", "space_group": "P-3m1", "share_of_atoms": 0.867, "formation_energy_eV_per_atom": -0.523, "structure_is_from": "the Materials Project"}, {"formula": "Al", "share_of_atoms": 0.133}], "energy_above_that_mixture_meV_per_atom": -6}, "structure": {"cell": {"a": 4.225, "c": 7.046}, "sites": [["La", "1a", 0, 0, 0], ["Al", "2d", "1/3", "2/3", 0.3656], ["Si", "2d", "1/3", "2/3", 0.7253]], "relaxed_in": "r²SCAN", "before_relaxation": {"source": "a calculated one from the Materials Project", "space_group": "P-3m1", "cell": {"a": 4.221, "c": 7.05}, "sites": [["La", "1a", 0, 0, 0], ["Al", "2d", "1/3", "2/3", 0.3649], ["Si", "2d", "1/3", "2/3", 0.725]]}}, "notes_on_the_results": {"notes": ["No lower state came from starting with parallel or opposed spins."]}, "run_times": {"relaxation_and_ground_state": ["r²SCAN single point, 9 runs: from 5 s (5 atoms, 375 k-points, light settings) to 10 s (10 atoms, 225 k-points, spin-polarised, light settings) on 4 vCPUs (AMD EPYC), summing to 70 s.", "r²SCAN single point, 2 runs (10 atoms, spin-polarised, light settings): 7 s (250 k-points) and 8 s (288 k-points) on 16 vCPUs (AMD EPYC).", "r²SCAN relaxation (5 atoms, 450 k-points, 5 steps): 11 s on 4 vCPUs (AMD EPYC).", "r²SCAN single point with band energies (5 atoms, 450 k-points, bands at 231 k-points): 15 s on 4 vCPUs (AMD EPYC).", "Together these used 10 vCPU-minutes."]}}